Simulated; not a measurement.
{"formula": "C12H12CdN10O2", "space_group": "P2_1/c", "property": "orbital make-up of the electronic states", "method": {"name": "r²SCAN+rVV10, with Löwdin's projections of the states", "program": "our DFT code", "known_error": "In our tests on 61 crystals, our DFT code and VASP agreed within 0.05 eV on a centre and 1 point on a share nine times in ten, but another choice of orbitals often changes a share by 10 to 60% of itself, and typically moves a centre by 0.1 eV, or by 0.3 for an early metal's d and 0.7 for a metal's p."}, "notes": ["Our DFT code projects the states on free atoms' orbitals, made orthogonal by Löwdin's method, and our own script averages over energy, so counts and shares are approximate.", "A shell's centre is the mean energy of the middle 80% of its filled states, over all its element's atoms, and its marks are the means around their 10% and 90% points. Its count includes its share of the bonds, so a formally empty shell has one too.", "What a shell has below the lowest energy that is counted, as in the 2s bands of N, O and F, is left out, so its count can be short.", "In our tests against measurement (in arXiv:1505.05245 and arXiv:2007.11150), r²SCAN put the d states of Zn and Cd 1.6 to 3.2 eV too high.", "Energies are from the valence-band top, and states are counted down to −12 eV, or −17 for Cd 4d. A shell may have gaps between its marks, so its centre is a mean and needn't be a level. Weight in a distant band can pull a mark far out, and the centre too.", "The shares of the highest filled and the lowest empty state are means over any states that are degenerate with them. Those within 0.3 eV can differ, since a flatter band nearby can outweigh that state.", "The rest of the states lies in shells that aren't named, such as most elements' outer s, or in no orbital, as between the atoms. Most metals' empty p shells aren't projected on, so their neighbours' counts and shares take in part of that weight.", "The remaining notes are on the crystal's structure and ground state.", "The gap in r²SCAN+rVV10 is typically 20 to 30% too narrow, by our tests."], "values": {"filled_shells": {"Cd 4d": {"electrons_per_atom": 10.0, "centre_eV": -5.92, "lower_mark_eV": -6.6, "upper_mark_eV": -4.3}, "C 2p": {"electrons_per_atom": 2.8, "centre_eV": -4.69, "lower_mark_eV": -10.0, "upper_mark_eV": -0.6}, "O 2p": {"electrons_per_atom": 5.1, "centre_eV": -3.44, "lower_mark_eV": -7.1, "upper_mark_eV": -0.7}, "N 2p": {"electrons_per_atom": 3.4, "centre_eV": -3.57, "lower_mark_eV": -9.5, "upper_mark_eV": -0.6}, "H 1s": {"electrons_per_atom": 0.6, "centre_eV": -5.67, "lower_mark_eV": -9.2, "upper_mark_eV": -2.8}}, "shares_within_0.3_eV_of_the_valence_band_top_percent": {"N 2p": 53, "C 2p": 31, "O 2p": 5, "Cd 4d": 3, "H 1s": 1, "the rest": 6}, "shares_within_0.3_eV_of_the_conduction_band_bottom_percent": {"C 2p": 58, "N 2p": 37, "the rest": 4}, "shares_of_the_highest_filled_state_percent": {"N 2p": 58, "C 2p": 40, "O 2p": 1, "the rest": 1}, "shares_of_the_lowest_empty_state_percent": {"C 2p": 59, "N 2p": 36, "the rest": 4}}, "structure": {"cell": {"a": 8.378, "b": 7.865, "c": 12.988, "beta": 124.41}, "sites": [["Cd", "2a", 0, 0, 0], ["C", "4e", 0.2191, 0.0469, 0.3236], ["C", "4e", 0.3367, 0.7173, 0.1434], ["C", "4e", 0.3608, 0.6593, 0.4927], ["C", "4e", 0.3977, 0.1388, 0.3685], ["C", "4e", 0.4745, 0.2514, 0.9704], ["C", "4e", 0.4986, 0.1211, 0.3128], ["O", "4e", 0.1625, 0.2413, 0.5619], ["N", "4e", 0.0161, 0.0658, 0.6819], ["N", "4e", 0.0396, 0.099, 0.7884], ["N", "4e", 0.1063, 0.5294, 0.7119], ["N", "4e", 0.144, 0.0255, 0.3901], ["N", "4e", 0.2689, 0.6709, 0.5497], ["H", "4e", 0.1544, 0.1599, 0.5007], ["H", "4e", 0.1225, 0.177, 0.6089], ["H", "4e", 0.2563, 0.7071, 0.1856], ["H", "4e", 0.3003, 0.5701, 0.4158], ["H", "4e", 0.4044, 0.2346, 0.0187], ["H", "4e", 0.4488, 0.035, 0.2355]], "relaxed_in": "r²SCAN+rVV10", "starting_structure": "a measured one from the Crystallography Open Database"}, "ground_state": {"method": "r²SCAN+rVV10", "program": "our DFT code", "energy_above_hull_meV_per_atom": 224, "magnetic_order": "none"}, "run_times": {"this_property": ["Our DFT code, r²SCAN+rVV10 single point with density of states (74 atoms, 36 k-points, 294-point k-mesh for the density of states): 2.2 min on 16 vCPUs (AMD EPYC)."]}}